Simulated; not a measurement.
{"formula": "La2Cl3", "space_group": "C2/m", "property": "orbital make-up of the electronic states", "method": {"name": "r²SCAN+rVV10, with Löwdin's projections of the states", "program": "our DFT code", "known_error": "In our tests on 61 crystals, our DFT code and VASP agreed within 0.05 eV on a centre and 1 point on a share nine times in ten, but another choice of orbitals often changes a share by 10 to 60% of itself, and typically moves a centre by 0.1 eV, or by 0.3 for an early metal's d and 0.7 for a metal's p."}, "notes": ["Our DFT code projects the states on free atoms' orbitals, made orthogonal by Löwdin's method, and our own script averages over energy, so counts and shares are approximate.", "A shell's centre is the mean energy of the middle 80% of its filled states, over all its element's atoms, and its marks are the means around their 10% and 90% points. Its count includes its share of the bonds, so a formally empty shell has one too.", "Energies are from the valence-band top, and states are counted down to −12 eV, or −17 for La 5d and Cl 3p. A shell may have gaps between its marks, so its centre is a mean and needn't be a level. Weight in a distant band can pull a mark far out, and the centre too.", "The shares of the highest filled and the lowest empty state are means over any states that are degenerate with them. Those within 0.3 eV can differ, since a flatter band nearby can outweigh that state.", "The rest of the states lies in shells that aren't named, such as most elements' outer s, or in no orbital, as between the atoms. Most metals' empty p shells aren't projected on, so their neighbours' counts and shares take in part of that weight.", "The d shell of La is wide enough to take in part of the neighbours' states, so its weight in the filled states can be too high.", "The f shell of La is empty in the free atom, so its count is mixed in from other states, and its weight in the filled states depends much on the projection.", "r²SCAN puts the empty f levels of La too low, so their share of the lowest empty states can be too high."], "caution": "The crystal's structure or ground state is in some doubt; see the notes after the results.", "structure": {"cell": {"a": 15.604, "b": 4.15, "c": 10.523, "beta": 115.93}, "sites": [["La", "4i", 0.0936, 0, 0.4433], ["La", "4i", 0.3599, 0, 0.1983], ["Cl", "4i", 0.1557, 0, 0.013], ["Cl", "4i", 0.2701, 0, 0.3828], ["Cl", "4i", 0.4483, 0, 0.7688]], "relaxed_in": "r²SCAN+rVV10", "starting_structure": "a calculated one, made by putting other elements into a structure from the Materials Project or the Crystallography Open Database and relaxing it with the learned potential PET-OMat"}, "values": {"filled_shells": {"La 5d": {"electrons_per_atom": 1.8, "centre_eV": -2.62, "lower_mark_eV": -6.7, "upper_mark_eV": -0.3}, "La 4f": {"electrons_per_atom": 0.1, "centre_eV": -3.21, "lower_mark_eV": -6.3, "upper_mark_eV": -0.2}, "Cl 3p": {"electrons_per_atom": 5.3, "centre_eV": -5.87, "lower_mark_eV": -6.8, "upper_mark_eV": -5.2}}, "shares_within_0.3_eV_of_the_valence_band_top_percent": {"La 5d": 65, "La 4f": 7, "Cl 3p": 6, "the rest": 23}, "shares_within_0.3_eV_of_the_conduction_band_bottom_percent": {"La 5d": 70, "La 4f": 20, "Cl 3p": 4, "the rest": 6}, "shares_of_the_highest_filled_state_percent": {"La 5d": 64, "La 4f": 8, "Cl 3p": 7, "the rest": 20}, "shares_of_the_lowest_empty_state_percent": {"La 5d": 76, "La 4f": 16, "Cl 3p": 4, "the rest": 4}}, "ground_state": {"method": "r²SCAN+rVV10", "program": "our DFT code", "energy_above_hull_meV_per_atom": 47, "magnetic_order": "none"}, "notes_on_the_results": {"notes": ["The remaining notes are on the crystal's structure and ground state.", "In r²SCAN+rVV10, a gap as narrow as this crystal's is often half the real one, or less."]}, "run_times": {"this_property": ["Our DFT code, r²SCAN+rVV10 single point with density of states (10 atoms, 8×8×8 k-mesh, 15×15×15 k-mesh for the density of states): 3.2 min on 16 vCPUs (Intel Xeon)."]}}